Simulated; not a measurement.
{"formula": "RbCrF4", "space_group": "C2/c", "property": "altermagnetism and spin splitting", "method": {"name": "r²SCAN+U (U = 1 eV on Cr)", "program": "dft", "known_error": "Its classing of a given order agreed with a second analysis for all 137 antiferromagnets in our tests, and r²SCAN overstated the largest splitting by 40% in the one metal that we set against photoemission (Yang et al., arXiv:2405.12575)."}, "notes": ["These values belong to the calculated collinear order, which may well not be the real one, and another order would have others.", "In the calculated order, spins are opposed in all of the Cr–Cr pairs at 3.71 Å and in none at 5.25 Å. The real crystal's pattern can be another.", "The remaining notes are on the crystal's structure and ground state.", "In our tests on five chlorides and bromides, the gap in r²SCAN with a U was up to 1.5 eV too narrow. We have tested no fluoride, whose gap may be several eV too narrow.", "r²SCAN+U can choose the wrong magnetic order, or give one to a crystal that really has none."], "caution": "Some of these results are doubtful; see the notes after them.", "structure": {"cell": {"a": 13.809, "b": 5.251, "c": 5.249, "beta": 111.23}, "sites": [["Rb", "4e", 0, 0.2388, 0.25], ["Cr", "4c", 0.25, 0.25, 0], ["F", "8f", 0.105, 0.2881, 0.849], ["F", "8f", 0.2331, 0.0659, 0.2995]], "relaxed_in": "r²SCAN+U (U = 1 eV on Cr)", "starting_structure": "a calculated one from the Alexandria database"}, "values": {"is_altermagnet": true, "largest_spin_moment_within_a_sphere_μB": 2.37, "wave_type": "d", "mean_splitting_in_the_top_1_eV_of_filled_states_eV": 0.003, "mean_splitting_in_the_bottom_1_eV_of_empty_states_eV": 0.005, "largest_splitting_in_those_filled_states_eV": 0.019, "is_clearly_below_other_sorts_of_order": false, "best_other_order_less_best_altermagnet_meV_per_magnetic_atom": 0.1}, "ground_state": {"method": "r²SCAN+U", "program": "dft", "energy_above_hull_meV_per_atom": 1, "magnetic_order": "antiferromagnetic"}, "notes_on_the_results": {"notes": ["It is an altermagnet, of d-wave type. No translation or inversion takes one spin's atoms to the other's, but a twofold rotation does. So the two spins' bands are split, with a sign that changes across two surfaces through Γ. Of the orders that were searched, the best that isn't an altermagnet lies within 0.5 meV per Cr of it, which is too close to rank. That compares the best order of each sort on the structure and k-points of the search's rougher runs, and so leaves out what each gains by relaxing. The two oppose about the same shares of the near pairs of spins, so a list of orders by those shares may show them as one. An order that alternates from cell to cell is no altermagnet. For each of the 5 distinct ways to double the cell, the one that is most like this order was also run, with no atom moved from this order's own relaxed structure. The lowest of those, which alternates across the (100) planes, lies within 0.5 meV per Cr of it, which is too close to rank. The energy that is given for the best other order counts the lowest of the doubled cells too.", "The splittings leave out spin–orbit coupling, and are between each band and the same band of the other spin at its k-point. A mean splitting is over a mesh of 1,009 k-points that is skewed to keep off the planes where symmetry allows no splitting. The largest splitting found in the top 1 eV of the filled states is 0.019 eV, between −0.05 and −0.03 eV from the valence top, at the zone-boundary point k = (0.5, 0.5, 0). Bands are paired in order of energy, which understates a splitting where they cross. Here k is in the reciprocal axes of the conventional cell."]}, "run_times": {"this_property": ["r²SCAN+U single point with band energies (12 atoms, 200 k-points, bands at 504 k-points, spin-polarised): 97 s on 16 vCPUs (Intel Xeon).", "r²SCAN+U single point, 6 runs (spin-polarised): from 13 s to 29 s (both of those: 24 atoms, 64 k-points) on 16 vCPUs, summing to 1.9 min.", "Together these used 56 vCPU-minutes."]}}